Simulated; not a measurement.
{"formula": "Sr3Bi2V3O14", "space_group": "P-1", "property": "orbital make-up of the electronic states", "method": {"name": "r²SCAN, with Löwdin's projections of the states", "program": "our DFT code", "known_error": "In our tests on 61 crystals, our DFT code and VASP agreed within 0.05 eV on a centre and 1 point on a share nine times in ten, but another choice of orbitals often changes a share by 10 to 60% of itself, and typically moves a centre by 0.1 eV, or by 0.3 for an early metal's d and 0.7 for a metal's p."}, "notes": ["Our DFT code projects the states on free atoms' orbitals, made orthogonal by Löwdin's method, and our own script averages over energy, so counts and shares are approximate.", "A shell's centre is the mean energy of the middle 80% of its filled states, over all its element's atoms, and its marks are the means around their 10% and 90% points. Its count includes its share of the bonds, so a formally empty shell has one too.", "What a shell has below the lowest energy that is counted, as in the 2s bands of N, O and F, is left out, so its count can be short.", "Energies are from the Fermi level, and states are counted down to −12 eV, or −17 for Bi 6s. A shell may have gaps between its marks, so its centre is a mean and needn't be a level. Weight in a distant band can pull a mark far out, and the centre too.", "Densities of states are of both spins, and are converged to about 5%, except beside narrow peaks and in dips. Those at the Fermi level are averaged over about 0.1 eV, so beside a steep edge they take in its tail.", "The rest of the states lies in shells that aren't named, such as most elements' outer s, or in no orbital, as between the atoms. Most metals' empty p shells aren't projected on, so their neighbours' counts and shares take in part of that weight.", "The empty d shell of Sr is projected on for the shares, and not for the counts.", "The d shell of Sr is wide enough to take in part of the neighbours' states, so its weight at the Fermi level can be too high.", "These states are calculated without spin–orbit coupling, which would split Bi 6p."], "caution": "The crystal's structure or ground state is in some doubt; see the notes after the results.", "values": {"filled_shells": {"Bi 6s": {"electrons_per_atom": 1.6, "centre_eV": -8.26, "lower_mark_eV": -9.9, "upper_mark_eV": -1.1}, "Bi 6p": {"electrons_per_atom": 1.3, "centre_eV": -3.8, "lower_mark_eV": -4.8, "upper_mark_eV": -1.4}, "V 3d": {"electrons_per_atom": 3.0, "centre_eV": -3.39, "lower_mark_eV": -4.3, "upper_mark_eV": -2.2}, "O 2p": {"electrons_per_atom": 4.9, "centre_eV": -2.35, "lower_mark_eV": -4.1, "upper_mark_eV": -0.9}}, "states_at_the_fermi_level_per_eV_per_atom": 0.21, "mean_states_per_eV_per_atom_in_ranges_from_the_fermi_level": {"−1.5 to 0 eV": 0.65, "−0.3 to 0 eV": 0.15, "0 to 0.3 eV": 0.15, "0 to 1.5 eV": 0.03}, "shares_at_the_fermi_level_percent": {"O 2p": 70, "Bi 6s": 18, "Bi 6p": 6, "V 3d": 2, "Sr 4d": 1, "the rest": 3}, "states_at_the_fermi_level_per_eV_per_atom_of_its_element": {"Sr 4d": 0.013, "Bi 6s": 0.42, "Bi 6p": 0.13, "V 3d": 0.034, "O 2p": 0.23}}, "structure": {"cell": {"a": 7.039, "b": 7.122, "c": 13.818, "alpha": 96.68, "beta": 97.24, "gamma": 108.55}, "sites": [["Sr", "2i", 0.24, 0.3416, 0.3179], ["Sr", "2i", 0.2454, 0.9113, 0.0589], ["Sr", "2i", 0.2515, 0.7916, 0.5433], ["Bi", "2i", 0.2552, 0.621, 0.8173], ["Bi", "2i", 0.2532, 0.0943, 0.7993], ["V", "2i", 0.2391, 0.8487, 0.2942], ["V", "2i", 0.2376, 0.3864, 0.0578], ["V", "2i", 0.3013, 0.3383, 0.5823], ["O", "2i", 0.0276, 0.3932, 0.1058], ["O", "2i", 0.0843, 0.6278, 0.316], ["O", "2i", 0.1008, 0.9645, 0.2229], ["O", "2i", 0.1316, 0.3442, 0.4844], ["O", "2i", 0.1484, 0.7981, 0.7219], ["O", "2i", 0.1509, 0.1821, 0.9639], ["O", "2i", 0.2057, 0.1274, 0.6359], ["O", "2i", 0.3452, 0.5983, 0.0123], ["O", "2i", 0.3533, 1.0109, 0.3997], ["O", "2i", 0.3665, 0.5602, 0.6658], ["O", "2i", 0.37, 0.9218, 0.8968], ["O", "2i", 0.3909, 0.3262, 0.1485], ["O", "2i", 0.4117, 0.8104, 0.2222], ["O", "2i", 0.4742, 0.6578, 0.4464]], "relaxed_in": "r²SCAN", "starting_structure": "a calculated one from the Alexandria database"}, "ground_state": {"method": "r²SCAN", "program": "our DFT code", "energy_above_hull_meV_per_atom": 50, "magnetic_order": "none"}, "notes_on_the_results": {"notes": ["Within 1.5 eV of the Fermi level the density of states, per eV and atom and averaged over about 0.1 eV, is highest (1.21) at −0.95 eV. Within 1.5 eV of the Fermi level it is lowest (0.000) at the upper end of that range.", "The remaining notes are on the crystal's structure and ground state.", "The ground state's Fermi level lies about 0.2 eV below a gap of about 2.9 eV, with 2 holes between them for every 44 atoms. A functional without exact exchange, or a high symmetry, can spread out a carrier that the real crystal traps."]}, "run_times": {"this_property": ["Our DFT code, r²SCAN single point with density of states, 2 runs (44 atoms, 108 k-points, 500-point k-mesh for the density of states): 7.5 to 8.2 min each on 16 vCPUs (Intel Xeon).", "Of these, the runs added for the analysis of the shells (methods run: r²SCAN) used 2.2 vCPU-hours.", "Of these, the runs added for the analysis of the Fermi level (methods run: r²SCAN) used 2.0 vCPU-hours.", "A calculation may also rest on runs that weren't added for it."]}}